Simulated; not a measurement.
{"series": "C as an interstitial at the grain boundaries of WSi2 (C11b)", "what_changes": "the boundary", "about": "These values are gathered from the members' own records, and the series may have further members that aren't given here. A pair of members is compared in the methods that have both. The methods disagree on it if two put it in opposite orders, each by more than any stated margin, and it's otherwise too close to tell if one is within that margin. Signs are counted likewise. A percentage is null where the mean size is within the margin. Agreement between methods doesn't show that they're right.", "quantities": [{"quantity": "segregation energy, in eV: the guest's lowest form at the boundary less its lowest in the bulk, so negative where it's bound", "methods_and_checks": ["r²SCAN relaxations, from a learned potential's search, with the other methods as single points on those structures, scaled to their own lattices. They're at 0 K, with one guest in a small periodic cell. A guest is kept to its named sort of site, in the bulk too, though it may prefer another. In our tests on 6 cases in conducting compounds, twice the area moved the lowest segregation energy by 0.03 eV on average (3% of the mean size, and at most 0.05 eV), and the change in the work of separation by 0.02 eV on average (2% of the mean size, and at most 0.03 eV). Harder searches on other potentials found a form over 0.05 eV lower, in the bulk or at the boundary, in 1 of 20 random cases, and on the faces in 1 of 20. The wider cells were of NiAl, RuAl and TiN, the searches were in those, ZrN and TaN, and neither had a silicide or an antisite. An added guest in a conducting compound has many forms. The perfect crystal's energy, from which a segregation energy counts, is corrected to a cell of 432 sites, by a method's own change there, or else by that of r²SCAN (or RPBE, for RPBE+D4). In MoSi2 and WSi2 a defect's energy can converge slowly with the cell's size. So a weak binding's sign may differ at a lower coverage. Too few measurements could be compared to pass or fail our segregation energies in conducting compounds. Against the only one, a loosely measured free energy in NiAl, r²SCAN bound the guest too strongly, by 438% of the measured size."], "members": [{"member": "(103)[010] symmetric tilt boundary", "r²SCAN": -2.75, "PBEsol": -2.61, "RPBE": -2.5}, {"member": "(211) twin boundary", "r²SCAN": -2.8, "PBEsol": -2.44, "RPBE": -2.32}, {"member": "(112)[1-10] symmetric tilt boundary", "r²SCAN": -2.2, "PBEsol": -2.23, "RPBE": -1.98}, {"member": "(114)[1-10] symmetric tilt boundary", "r²SCAN": -2.94, "PBEsol": -2.73, "RPBE": -2.53}], "agreement": {"margin": 0.05, "all methods": {"on_each_member's_sign": {"agree": 4, "disagree": 0}, "on_each_pair's_order": {"agree": 4, "disagree": 0, "too_close_to_tell": 2}}, "PBEsol against r²SCAN": {"on_each_member's_sign": {"agree": 4, "disagree": 0}, "on_each_pair's_order": {"agree": 5, "disagree": 0, "too_close_to_tell": 1}, "mean_difference": 0.17, "mean_absolute_difference_as_percent_of_the_mean_size": 6.9, "mean_absolute_difference_in_changes_between_members_as_percent_of_their_mean_size": 54.6}, "RPBE against r²SCAN": {"on_each_member's_sign": {"agree": 4, "disagree": 0}, "on_each_pair's_order": {"agree": 4, "disagree": 0, "too_close_to_tell": 2}, "mean_difference": 0.34, "mean_absolute_difference_as_percent_of_the_mean_size": 12.7, "mean_absolute_difference_in_changes_between_members_as_percent_of_their_mean_size": 41.4}}}, {"quantity": "change in the ideal work of separation, in eV for each guest, when the boundary is parted into two free faces, with the guest in its lowest form on or just under either face", "methods_and_checks": ["r²SCAN relaxations, from a learned potential's search, with the other methods as single points on those structures, scaled to their own lattices. They're at 0 K, with one guest in a small periodic cell. A guest is kept to its named sort of site, in the bulk too, though it may prefer another. In our tests on 6 cases in conducting compounds, twice the area moved the lowest segregation energy by 0.03 eV on average (3% of the mean size, and at most 0.05 eV), and the change in the work of separation by 0.02 eV on average (2% of the mean size, and at most 0.03 eV). Harder searches on other potentials found a form over 0.05 eV lower, in the bulk or at the boundary, in 1 of 20 random cases, and on the faces in 1 of 20. The wider cells were of NiAl, RuAl and TiN, the searches were in those, ZrN and TaN, and neither had a silicide or an antisite. An added guest in a conducting compound has many forms. Too few measurements could be compared to pass or fail our changes to cohesion in conducting compounds. r²SCAN had the right sign for 0 of 2 guests that mechanical tests find to strengthen NiAl's boundaries, or for 2 of 2 with the guest left where the cut finds it. No other compound was checked."], "members": [{"member": "(103)[010] symmetric tilt boundary", "r²SCAN": -2.18, "PBEsol": -1.97, "RPBE": -1.91}, {"member": "(211) twin boundary", "r²SCAN": -1.17, "PBEsol": -1.18, "RPBE": -1.19}, {"member": "(112)[1-10] symmetric tilt boundary", "r²SCAN": -1.39, "PBEsol": -1.33, "RPBE": -1.3}, {"member": "(114)[1-10] symmetric tilt boundary", "r²SCAN": -1.84, "PBEsol": -1.91, "RPBE": -1.78}], "agreement": {"margin": 0.05, "all methods": {"on_each_member's_sign": {"agree": 4, "disagree": 0}, "on_each_pair's_order": {"agree": 6, "disagree": 0}}, "PBEsol against r²SCAN": {"on_each_member's_sign": {"agree": 4, "disagree": 0}, "on_each_pair's_order": {"agree": 6, "disagree": 0}, "mean_difference": 0.0475, "mean_absolute_difference_as_percent_of_the_mean_size": 5.3, "mean_absolute_difference_in_changes_between_members_as_percent_of_their_mean_size": 26.1}, "RPBE against r²SCAN": {"on_each_member's_sign": {"agree": 4, "disagree": 0}, "on_each_pair's_order": {"agree": 6, "disagree": 0}, "mean_difference": 0.1, "mean_absolute_difference_as_percent_of_the_mean_size": 6.7, "mean_absolute_difference_in_changes_between_members_as_percent_of_their_mean_size": 25.9}}}]}